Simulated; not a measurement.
{"formula": "CaMn4S8", "space_group": "R-3m", "property": "electric field gradients and quadrupole couplings", "method": {"name": "r²SCAN", "program": "dft", "known_error": "In our tests on 74 crystals, none a known magnet or with a U, 83 quadrupole couplings lay typically 10% from the measured ones, but small ones can be far off, and in four salts with nearly degenerate d orbitals Fe's Mössbauer splittings were mostly 1.6 to 3 times too large."}, "notes": ["The gradients are for atoms at rest. Vzz is the tensor's principal value of largest size. A coupling is the size of eQVzz/h, for the isotope's tabulated quadrupole moment Q (Stone, IAEA, INDC(NDS)-0833, 2021). A site's number counts its element's sites in the structure's order.", "The gradients are those of the magnetic state, whose order, uneven filling of the orbitals or slight distortion can give a site a gradient or an asymmetry that the structure's symmetry forbids. Where it makes a site's atoms differ, the largest is given. An NQR line leaves out the hyperfine field of that order, which would split it.", "The remaining notes are on the crystal's structure and ground state.", "Without a U, r²SCAN can turn an insulating sulfide or selenide with moments into a metal, as r²SCAN did GaV₄S₈ in our tests, though most such metals had no gap in HSE06 either.", "r²SCAN can give a metal moments that are too large, or that the real one lacks, and can choose the wrong order."], "caution": "Some of these results are doubtful; see the notes after them.", "structure": {"cell": {"a": 6.926, "c": 20.029}, "sites": [["Ca", "3a", 0, 0, 0], ["Mn", "3b", 0, 0, 0.5], ["Mn", "9d", 0.5, 0, 0.5], ["S", "6c", 0, 0, 0.231], ["S", "18h", 0.1611, 0.8389, 0.1009]], "relaxed_in": "r²SCAN", "starting_structure": "a calculated one from the Materials Project"}, "values": {"sites": {"Ca": {"Vzz_1e21_V_per_m2": -2.92, "asymmetry": 0.0, "isotope": "43Ca", "quadrupole_coupling_size_MHz": 2.88, "highest_NQR_line_MHz": 0.617}, "Mn1": {"Vzz_1e21_V_per_m2": 0.9, "asymmetry": 0.0, "Vzz_axis": "along c", "isotope": "55Mn", "quadrupole_coupling_size_MHz": 7.17, "highest_NQR_line_MHz": 2.15}, "Mn2": {"Vzz_1e21_V_per_m2": 0.51, "asymmetry": 0.29, "Vzz_axis": "at 72° to its shortest bond (to S)", "isotope": "55Mn", "quadrupole_coupling_size_MHz": 4.1, "highest_NQR_line_MHz": 1.21}, "S1": {"Vzz_1e21_V_per_m2": -2.82, "asymmetry": 0.0, "isotope": "33S", "quadrupole_coupling_size_MHz": 4.73, "highest_NQR_line_MHz": 2.37}, "S2": {"Vzz_1e21_V_per_m2": -6.06, "asymmetry": 0.42, "isotope": "33S", "quadrupole_coupling_size_MHz": 10.2, "highest_NQR_line_MHz": 5.23}}}, "ground_state": {"method": "r²SCAN", "program": "dft", "energy_above_hull_meV_per_atom": 43, "magnetic_order": "ferrimagnetic", "kind_of_order_is_decided_in_this_method": false}, "notes_on_the_results": {"notes": ["By Löwdin's projections, Mn1's d orbitals hold 5.37 electrons, and dxy + dx²−y² − (dxz + dyz)/2 − dz² is +0.02, with z along the axis of Vzz; Mn2's d orbitals hold 5.38 electrons, and dxy + dx²−y² − (dxz + dyz)/2 − dz² is +0.02, with z along the axis of Vzz. These counts move charge from anions to cations, so they compare only between sites with like neighbours, and to about 0.03 electron. A positive imbalance makes Vzz more positive, but uneven p orbitals, which aren't counted, often outweigh it.", "At Ca, S1 and S2, a coarser mesh of k-points may change the gradient by up to a quarter, or by 0.04 × 10²¹ V/m² where it is small.", "The remaining notes are on the crystal's structure and ground state.", "Learned potentials relaxed some other structures of this formula and put them higher, and DFT didn't calculate them, so one may still be lower.", "The magnetic order is undecided, since the lowest states are too close to rank with confidence.", "The Mn ions lie on a symmetry axis and, by a rough count from the net moment, may have their d level partly filled, and no run started from a Jahn–Teller distortion that alternates from ion to ion. So r²SCAN could have missed a gap that needs such a distortion, or an order of the orbitals or charges."]}, "run_times": {"this_property": ["r²SCAN single point with electric field gradients, 2 runs (13 atoms, spin-polarised): 24 s (7×7×7 k-mesh) and 33 s (9×9×9 k-mesh) on 16 vCPUs (AMD EPYC).", "r²SCAN single point (13 atoms, 400 k-points, spin-polarised): 30 s on 16 vCPUs (AMD EPYC).", "Together these used 23 vCPU-minutes."]}}